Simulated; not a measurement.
{"formula": "Ta6CrRu5", "space_group": "Cmmm", "property": "orbital make-up of the electronic states", "method": {"name": "r²SCAN, with Löwdin's projections of the states", "program": "our DFT code", "known_error": "In our tests on 61 crystals, our DFT code and VASP agreed within 0.05 eV on a centre and 1 point on a share nine times in ten, but another choice of orbitals often changes a share by 10 to 60% of itself, and typically moves a centre by 0.1 eV, or by 0.3 for an early metal's d and 0.7 for a metal's p."}, "notes": ["Our DFT code projects the states on free atoms' orbitals, made orthogonal by Löwdin's method, and our own script averages over energy, so counts and shares are approximate.", "A shell's centre is the mean energy of the middle 80% of its filled states, over all its element's atoms, and its marks are the means around their 10% and 90% points. Its count includes its share of the bonds, so a formally empty shell has one too.", "Energies are from the Fermi level, and states are counted down to −12 eV, or −17 for Ta 5d and Cr 3d. A shell may have gaps between its marks, so its centre is a mean and needn't be a level. Weight in a distant band can pull a mark far out, and the centre too.", "Densities of states are of both spins, and are converged to about 5%, except beside narrow peaks and in dips. Those at the Fermi level are averaged over about 0.1 eV, so beside a steep edge they take in its tail.", "The rest of the states lies in shells that aren't named, such as most elements' outer s, or in no orbital, as between the atoms. Most metals' empty p shells aren't projected on, so their neighbours' counts and shares take in part of that weight.", "These states are calculated without spin–orbit coupling, which would split Ta 5d.", "The remaining notes are on the crystal's structure and ground state.", "r²SCAN puts the magnetic metals Cr, Fe and Co too low in energy beside many of their compounds, so one that has been made can seem unstable, most of all where that element is among its competing phases."], "caution": "The crystal's structure or ground state is in some doubt; see the notes after the results.", "structure": {"cell": {"a": 4.412, "b": 13.267, "c": 6.358}, "sites": [["Ta", "4k", 0, 0, 0.2414], ["Ta", "8n", 0, 0.3377, 0.2459], ["Cr", "2b", 0.5, 0, 0], ["Ru", "2c", 0.5, 0, 0.5], ["Ru", "4i", 0, 0.1699, 0], ["Ru", "4j", 0, 0.1685, 0.5]], "relaxed_in": "r²SCAN", "starting_structure": "a calculated one from the Alexandria database"}, "values": {"filled_shells": {"Ta 5d": {"electrons_per_atom": 3.8, "centre_eV": -3.62, "lower_mark_eV": -5.7, "upper_mark_eV": -1.1}, "Cr 3d": {"electrons_per_atom": 5.3, "centre_eV": -2.2, "lower_mark_eV": -4.4, "upper_mark_eV": -1.2}, "Ru 4d": {"electrons_per_atom": 7.3, "centre_eV": -3.8, "lower_mark_eV": -5.6, "upper_mark_eV": -1.9}}, "states_at_the_fermi_level_per_eV_per_atom": 0.87, "mean_states_per_eV_per_atom_in_ranges_from_the_fermi_level": {"−1.5 to 0 eV": 0.4, "−0.3 to 0 eV": 0.56, "0 to 0.3 eV": 1.27, "0 to 1.5 eV": 1.4}, "shares_at_the_fermi_level_percent": {"Ta 5d": 49, "Ru 4d": 41, "Cr 3d": 3, "the rest": 7}, "states_at_the_fermi_level_per_eV_per_atom_of_its_element": {"Ta 5d": 0.85, "Cr 3d": 0.34, "Ru 4d": 0.85}}, "ground_state": {"method": "r²SCAN", "program": "our DFT code", "energy_above_hull_meV_per_atom": 52, "magnetic_order": "ferromagnetic", "kind_of_order_is_decided_in_this_method": false}, "notes_on_the_results": {"notes": ["Within 1.5 eV of the Fermi level the density of states, per eV and atom and averaged over about 0.1 eV, is highest (1.55) at +0.65 eV. Within 1.5 eV of the Fermi level it is lowest (0.20) at −0.95 eV.", "The remaining notes are on the crystal's structure and ground state.", "The magnetic order is undecided, since the lowest states are too close to rank with confidence. DFT often gives a metal weak moments that the real one lacks, so this one's may not be real."]}, "run_times": {"this_property": ["Our DFT code, r²SCAN single point with density of states (12 atoms, 486 k-points, 2,816-point k-mesh for the density of states, spin-polarised): 2.3 min on 16 vCPUs (AMD EPYC)."]}}